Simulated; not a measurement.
{"formula": "Y4AuSeS2", "space_group": "P2/m", "property": "optical response and colour of a metal", "method": {"name": "r²SCAN", "program": "dft", "known_error": "In our tests on 21 metals, its reflectance near 633 nm missed the measured one by 4 percentage points in the median, but by 19 to 28 in copper, TiN and AuAl₂, and in an earlier test by 38 in VN."}, "notes": ["The spectrum is that of independent particles, without local fields or spin–orbit coupling. The free electrons' damping isn't calculated, but taken as 0.1 eV. The transitions between bands are smeared by 0.1 eV, and their lifetimes, which would smooth peaks and dips, are left out.", "A reflectance is a flat surface's at normal incidence, and the colour is that of its mirror reflection in daylight. They and ε are means over polarisations. The film is free-standing and has that mean ε, and the sunlight is AM1.5G. The sphere is far smaller than the wavelength, and a value for a range is a mean over photon energy.", "The lowest plasmon is taken as the first energy at which ε₁ rises through zero with an ε₂ under 2, or under 5 if that zero is sharp. The strongest peak of energy loss can lie far higher. Over 8 eV ε₁ often grazes zero, so the plasmon can be many eV wide, and another zero could have counted. Its energy hasn't been tested against measurement."], "structure": {"cell": {"a": 7, "b": 3.942, "c": 7.063, "beta": 108.66}, "sites": [["Y", "2m", 0.2429, 0, 0.7376], ["Y", "2n", 0.25, 0.5, 0.2584], ["Au", "1a", 0, 0, 0], ["Se", "1e", 0.5, 0.5, 0], ["S", "1f", 0, 0.5, 0.5], ["S", "1g", 0.5, 0, 0.5]], "relaxed_in": "r²SCAN", "starting_structure": "a calculated one from the Alexandria database"}, "values": {"unscreened_plasma_energy_of_free_electrons_eV": 3.24, "least_unscreened_plasma_energy_over_polarisations_eV": 2.77, "polarisation_of_plasmon_and_onset": "in the direction in which the crystal conducts best", "lowest_plasmon_eV": 12.77, "interband_onset_eV": null, "reflectance_percent": {"450 nm": 35, "550 nm": 43, "633 nm": 47, "650 nm": 48}, "permittivity_at_633_nm": {"ε1": -1.6, "ε2": 9.8}, "interband_ε2": {"0.5 eV": 38, "0.75 eV": 30, "1 eV": 26, "1.25 eV": 17, "1.5 eV": 13, "2 eV": 9.4, "3 eV": 4.6, "5 eV": 5.5}, "plasmonic_quality_−ε1/ε2_at_633_nm": 0.17, "colour_CIELAB": {"L*": 71, "a*": 1, "b*": 8, "C*": 8}, "sunlight_absorbed_by_an_opaque_piece_percent": 50, "daylight_through_a_10_nm_film_percent": 46, "width_of_hyperbolic_range_eV": 0.0, "absorption_of_a_small_sphere_in_water_um2_per_um3": {"400 to 700 nm": 32, "700 to 1350 nm": 9.4}, "mean_interband_ε2_from_800_to_2500_nm": 24}, "ground_state": {"method": "r²SCAN", "program": "dft", "energy_above_hull_meV_per_atom": 35, "magnetic_order": "none"}, "notes_on_the_results": {"notes": ["The free electrons' plasma energy is 3.24 eV (3.7 at 39° from a, 3.2 along b and 2.8 at 21° from c). The plasmon is given for light polarised in the direction in which the crystal conducts best. That polarisation's ε₁ first rises through zero at 3.00 eV, but with an ε₂ of 4.0 that is too damped to count as a plasmon. With such a loss a zero counts only if its width is under a fifth of its energy, and this one's width is 1.47 eV. The lowest zero that is sharp, or has little loss, is the plasmon at 12.77 eV.", "Up to 8 eV, the mean ε₂ of the transitions between bands has a local peak of 7.3 at 6.7 eV. For light polarised in the direction in which the crystal conducts best, the ε₂ of the transitions between bands is already over 1 at 0.3 eV, the lowest energy that is looked at, so no onset is given. A clear window, in which it stays under 1 just above the plasmon, is looked for only where the plasmon lies under 5 eV.", "At 633 nm, by axis, ε is −3.8 + 7.6i along b, −1.8 + 11i perpendicular to the ab plane and 0.63 + 11i along a. Depending on the polarisation, the reflectance runs from 43 to 51%, a contrast of 8 points.", "Between 0.5 and 5 eV, a small sphere of it in water absorbs with its most prominent peak at 3.00 eV, where its cross-section for each volume is 45 μm² per μm³ and ε is −0.70 + 5.4i for the polarisation that absorbs most. The sphere's plasmon needs ε₁ near −3.5 and a small ε₂.", "From 7.11 eV to 8 eV, the highest that is looked at, ε₁ is negative for one polarisation and positive for another, and that is the widest of several such stretches. But to count as hyperbolic it has to be larger in size than ε₂ in both, and no such range is 0.05 eV wide. Within that stretch it comes nearest at 7.58 eV, where ε is −0.41 + 6.2i at 35° from c and 0.40 + 5.8i along b."]}, "run_times": {"this_property": ["r²SCAN single point with independent-particle optics (8 atoms, 324 k-points, 120 bands, k·p interpolation between the k-points): 1.9 min on 4 vCPUs (AMD EPYC)."]}}